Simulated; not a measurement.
{"formula": "Hg2GeO4", "space_group": "Fddd", "property": "point defect", "of": {"defect": "Li on Hg's site"}, "method": {"name": "HSE06 supercell at one k-point, with the atoms held where r²SCAN+rVV10 left them after a search in PBEsol, and corrected for its size", "program": "VASP 6.6.1, with our DFT code for the band gap and the permittivities, and pydefect 0.10.1 for the correction", "known_error": "Only two deep acceptors' levels were checked, which were 0.06 and 0.13 eV deeper than measured; it binds localised holes less deeply than our study in r²SCAN, by up to 2 eV in the widest gaps."}, "notes": ["Charges from +3 to −1 were calculated, in a supercell of 56 atoms whose images lie 10.2 Å apart. There, at one mean-value k-point, away from Γ, VASP relaxed 19 defect structures with PBEsol, and then, with r²SCAN+rVV10, the best at each charge that the defect held. A relaxation stops, often at its first step in the second functional, once it is predicted to gain under 4 meV more in the first or 8 meV in the second, and that gain is counted. One that runs out of steps may have up to 50 meV left. The size correction (after Kumagai and Oba) uses a static permittivity of 8.8 to 14.6 by axis.", "VASP then ran HSE06 on three of the defect's structures and on the perfect cell, with the atoms held. Those are the states that were stable in r²SCAN or might become so, and the hybrid hasn't tested any other charge. The valence-band top is the perfect cell's highest level, moved by r²SCAN's step from its k-point to the true top, and the gap of 2.3 eV is HSE06's by our DFT code. These values leave out spin–orbit coupling, which hardly changes the ground state's gap.", "This Li has no valence electron left to give once the defect's charge is −1, so at +1 the further holes are on the host's atoms. Only the nearest neighbours are listed, so longer bonds may be left out.", "The remaining notes are on the crystal's structure and ground state.", "The gap in r²SCAN+rVV10 is typically 20 to 30% too narrow, by our tests."], "caution": "The crystal's structure or ground state is in some doubt; see the notes after the results.", "structure": {"origin_choice": 2, "cell": {"a": 6.639, "b": 10.483, "c": 11.529}, "sites": [["Hg", "16f", 0.125, 0.4512, 0.125], ["Ge", "8a", 0.125, 0.125, 0.125], ["O", "32h", 0.0187, 0.268, 0.4584]], "relaxed_in": "r²SCAN+rVV10", "starting_structure": "a measured one from the Crystallography Open Database"}, "values": {"host_band_gap_eV": 2.29, "stable_charges": [1, 0, -1], "transition_levels": [{"charges": "+1/0", "above_valence_band_eV": 0.59, "below_conduction_band_eV": 1.7}, {"charges": "0/-1", "above_valence_band_eV": 0.65, "below_conduction_band_eV": 1.64}]}, "ground_state": {"method": "r²SCAN+rVV10", "program": "our DFT code", "energy_above_hull_meV_per_atom": 18, "magnetic_order": "none"}, "notes_on_the_results": {"notes": ["As the Fermi level rises through the gap, the defect's charge goes from +1 to 0, then −1. (+1/0) lies 0.59 eV above the valence-band top and 1.70 eV below the conduction-band bottom. (0/−1) lies 0.65 eV above the valence-band top and 1.64 eV below the conduction-band bottom.", "Counting from the valence-band top, the study from r²SCAN+rVV10's energies, in the same gap, has (+1/0) unsettled at 0.14 eV; (0/−1) at 0.85 eV. That study's energy at a charge of 0 isn't plain r²SCAN's, whose self-interaction tends to spread a carrier. The trapped hole's energy is taken from its orbital, as calculated in the same structure without that carrier.", "At a charge of −1, it has 4 O at 2.00 to 2.19 Å, where Hg had 2 O at 2.07 Å, and lies 0.5 Å off the site. At a charge of 0, with one unpaired electron and 41% of the atoms' spin on one O, it has 4 O at 1.95 to 2.19 Å, where Hg had 2 O at 2.07 Å, and lies 0.5 Å off the site. At a charge of +1, it has 4 O at 1.94 to 2.16 Å, where Hg had 2 O at 2.07 Å, and lies 0.5 Å off the site, and 2 O atoms have moved 1.0 Å towards the defect's site, and two O have formed a bond of 1.52 Å.", "With self-interaction taken out, the study in r²SCAN traps a hole 0.85 eV from the valence-band top, at a charge of 0. Methods can differ by half an eV or more on such a carrier, even on one structure.", "The charge 0 is stable by only 0.03 eV, which is within this method's error, so it may not be stable at all. In the study in r²SCAN, the last hole at a charge of +1 is bound hardly more deeply, if at all, than one that traps itself in the perfect crystal, which gains perhaps 0.29 eV with its self-interaction avoided. So it may belong or pass to the host, and that charge may not be stable.", "The remaining notes are on the crystal's structure and ground state.", "Learned potentials relaxed some other structures of this formula and put them higher, and DFT didn't calculate them, so one may still be lower."]}, "run_times": {"this_property": ["Our DFT code, r²SCAN single point, 2 runs (14 atoms): 8 s (45 k-points) and 15 s (6×6×6 k-mesh) on 4 vCPUs (AMD EPYC).", "Our DFT code, r²SCAN single point with band energies, 3 runs (14 atoms): from 8 s (45 k-points, bands at 12 k-points) to 14 s (45 k-points, bands at 58 k-points) on 4 vCPUs (AMD EPYC), summing to 33 s.", "Our DFT code, HSE06 single point with band energies (14 atoms, 105 k-points, bands at 3 k-points): 2.0 min on 16 vCPUs (AMD EPYC).", "Our DFT code, r²SCAN DFPT Γ-point phonons, permittivity and Born charges with their ground state (14 atoms, 5×5×5 k-mesh, further k-points of its own for the field's response): 86 s on 16 vCPUs (AMD EPYC).", "pydefect, finite-size charge corrections, 26 runs: 1 to 3 s each on 4 vCPUs, summing to 54 s.", "Its runs, timed or not, include those on the perfect crystal, and the semilocal search for the defect's structures."]}}